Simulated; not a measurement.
{"formula": "RbCuZrS3", "space_group": "Cmcm", "property": "an insulator's quasiparticle gap, as photoemission measures it", "method": {"name": "G₀W₀, starting from the crystal as relaxed in r²SCAN", "program": "dft", "settings": {"start": "PBE"}, "as_run": ["G₀W₀ from PBE, by the DFT code, on the structure that r²SCAN relaxed in the DFT code, with the screening's full dependence on frequency and without spin–orbit coupling or phonons."], "by_quantity": ["band gap, least direct gap: G₀W₀ from PBE"], "in_general": "One step of many-body perturbation theory corrects a starting functional's band edges for screened exchange and correlation. Excitons, phonons and spin–orbit coupling, which usually lower absorption edges, are left out. Started from r²SCAN it averaged 0.1 eV above 24 simple solids' measured gaps, and started from HSE06 0.3, scattering by 0.2. Those tests extrapolated the basis, where this calculation takes the DFT code's correction for it, and their errors needn't hold where compact d or f levels form a band edge. The DFT code calculates the quasiparticle levels. Our own scripts extrapolate them in k-points, apply the DFT code's correction for the incomplete basis, interpolate the corrections onto the crystal's denser bands, and for heavy atoms may estimate spin–orbit coupling from its effect in r²SCAN.", "caveats": ["One step of GW depends on its start. From PBE it usually leaves gaps too narrow, most with shallow filled d levels, or where it more than doubles PBE's gap."]}, "notes": ["G₀W₀ from PBE, by the DFT code, on the structure that r²SCAN relaxed in the DFT code, with the screening's full dependence on frequency and without spin–orbit coupling or phonons."], "caution": "Some of these results are doubtful; see the notes after them.", "values": {"band_gap_by_G₀W₀_from_PBE_in_eV": 1.74, "least_direct_gap_by_G₀W₀_from_PBE_in_eV": 1.76, "excess_of_the_least_direct_gap_over_the_band_gap_by_G₀W₀_from_PBE_in_eV": 0.02}, "structure": {"cell": {"a": 3.767, "b": 14.742, "c": 9.83}, "sites": [["Rb", "4c", 0, 0.2571, 0.25], ["Cu", "4c", 0, 0.5345, 0.25], ["Zr", "4a", 0, 0, 0], ["S", "4c", 0, 0.9416, 0.25], ["S", "8f", 0, 0.3841, 0.553]], "relaxed_in": "r²SCAN", "starting_structure": "a calculated one from the Alexandria database"}, "notes_on_the_results": {"notes": ["Band gap by G₀W₀: 1.74 eV, indirect, from Γ to the zone-boundary point k = (0, 1, 0). The least direct gap is 1.76 eV, at Γ. Other k-points, in another valley or along a flat band, lie so near an edge in energy that whether the gap is direct is too close to tell. Taken at face value, the valence band is 0.04 eV lower at the zone-boundary point k = (0, 1, 0) than at Γ, and the conduction band is 0.02 eV higher at Γ than at the zone-boundary point k = (0, 1, 0). In r²SCAN the conduction-band bottom is at Γ, where G₀W₀'s band is too near its own bottom to tell which is lower. Here k is in the reciprocal axes of the conventional cell.", "In PBE, G₀W₀'s two edge states lie 0.65 eV apart. With bare exact exchange in place of PBE's exchange and correlation they would lie 9.3 eV apart, so screening takes back 7.6 eV. The quasiparticles' weights Z are 0.70 at the top and 0.73 at the bottom.", "Convergence: 60 k-points, with the screening and the empty bands cut off at 100 eV, give an unconverged 1.42 eV between the final edge states. Extrapolating the mesh, from 24 and 60 points, changes that by +0.01 eV. The DFT code's own correction for the incomplete basis, taken from two further runs on that finer mesh, one without it and one with it and with the program's own choice of bands and screening cutoff, changes those states' separation by +0.31 eV. The numerical error is about ±0.25 eV, mostly from the basis. That error's share from the basis isn't measured for this crystal, but is taken as 40% of the correction, and at least 0.25 eV.", "The compact d levels of Cu converge very slowly with the basis in GW, so where they form a band edge, the gap rests on the DFT code's correction for that basis, and may be off by a few tenths of an eV. Spin–orbit coupling changes r²SCAN's gap by under 0.02 eV."], "on_the_method": {"caveats": ["The compact d levels of Cu converge very slowly with the basis in GW, so where they form a band edge, the gap rests on the DFT code's correction for that basis, and may be off by a few tenths of an eV.", "The numerical error is about ±0.25 eV, mostly from the basis. That error's share from the basis isn't measured for this crystal, but is taken as 40% of the correction, and at least 0.25 eV."], "uncertainty_of_the_calculation": {"band gap": "0.25 eV"}}}, "run_times": {"this_calculation": ["G₀W₀@PBE quasiparticle energies with their ground state, 2 runs (12 atoms, 678 bands, 100 eV screening cutoff): 3.2 min (24 k-points) and 9.7 min (60 k-points) on 16 vCPUs (AMD EPYC).", "G₀W₀@PBE quasiparticle energies without the basis correction, with their ground state (12 atoms, 60 k-points, 678 bands, 100 eV screening cutoff): 2.1 min on 16 vCPUs (Intel Xeon).", "G₀W₀@PBE quasiparticle energies with the basis correction, with their ground state (12 atoms, 60 k-points, 403 bands, 100 eV screening cutoff): 1.8 min on 16 vCPUs (Intel Xeon).", "r²SCAN single point with band energies (12 atoms, 120 k-points, bands at 19 k-points): 8 s on 4 vCPUs (AMD EPYC).", "r²SCAN+SOC single point with band energies (12 atoms, 81 k-points, with a search for the band edges over many further k-points): 14 s on 16 vCPUs (Intel Xeon).", "Together these used 4.6 vCPU-hours."]}}